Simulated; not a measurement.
{"formula": "RbMgPuTe3", "space_group": "P2_1/m", "property": "magnetic ground state among collinear orders", "method": {"name": "r²SCAN+rVV10", "program": "dft", "known_error": "On compounds of Ce, Yb and the actinides in our tests, it told rightly whether a magnet has a net moment or is an antiferromagnet in 29 of 41, and gave moments to 30 of 43 that have no magnetic order."}, "notes": ["The moments are spins alone, and a site's is that within a sphere whose radius is about 0.4 of its atom's shortest bond.", "A label such as Te1 counts that element's sites, in the structure's order.", "The values with spin–orbit coupling rest on a further run, with no atom moved and the spins started along c. All the others leave it out. A small change in an actinide's spin doesn't show that the coupling matters little.", "A partly filled 5f shell has several states in r²SCAN, and a calculation can end in one that is up to 0.1 eV per atom above the lowest, with another gap and another ranking of the magnetic orders.", "The moments on plutonium are the spins alone, without the orbital moment, which opposes the spin and is usually as large or larger. The real moments on plutonium, and their order, may be quite different, or they may vanish. With five 5f electrons plutonium's real moment is about 1 μB at most, and with six it is zero, so a larger spin here doesn't mean a larger real moment.", "The ground state's band edges weren't searched for again with spin–orbit coupling, so its gap with that may be too wide. The ground state's two gaps alone don't show whether spin–orbit coupling has inverted the bands."], "caution": "Some of these results are doubtful; see the notes after them.", "structure": {"cell": {"a": 9.673, "b": 4.632, "c": 10.606, "beta": 106.94}, "sites": [["Rb", "2e", 0.2114, 0.25, 0.2415], ["Mg", "2e", 0.0871, 0.25, 0.6088], ["Pu", "2e", 0.6737, 0.25, 0.1371], ["Te", "2e", 0.1063, 0.25, 0.871], ["Te", "2e", 0.5329, 0.25, 0.834], ["Te", "2e", 0.7884, 0.25, 0.4632]], "relaxed_in": "r²SCAN+rVV10", "starting_structure": "a calculated one from the Alexandria database"}, "values": {"magnetic_order": "antiferromagnetic", "kind_of_order_is_decided_in_this_method": false, "net_moment_μB_per_formula_unit": 0.0, "site_moments_μB": {"Pu": [4.95, -4.95], "Te1": [0.04, -0.04], "Te2": [0.08, -0.08]}, "with_spin_orbit": {"sizes_of_spin_moments_μB": {"Pu": 4.76}}, "without_it_on_the_same_k_points": {"sizes_of_spin_moments_μB": {"Pu": 4.95}}, "list_of_orders": [{"order": "the ground state's order (spins opposed in none of the Pu–Pu pairs at 4.41 Å, all at 8.02 Å and all at 8.73 Å)", "energy_meV_per_magnetic_atom": -0.5}, {"order": "spins opposed in none of the Pu–Pu pairs at 4.41 Å, none at 8.02 Å and all at 8.73 Å", "energy_meV_per_magnetic_atom": -0.4}, {"order": "spins opposed in none of the Pu–Pu pairs at 4.41 Å, all at 8.02 Å and none at 8.73 Å", "energy_meV_per_magnetic_atom": -0.2}, {"order": "parallel spins", "energy_meV_per_magnetic_atom": 0}, {"order": "spins opposed in all of the Pu–Pu pairs at 4.41 Å, none at 8.02 Å and all at 8.73 Å", "energy_meV_per_magnetic_atom": 6.3}]}, "ground_state": {"method": "r²SCAN+rVV10", "program": "dft", "energy_above_hull_meV_per_atom": 24}, "notes_on_the_results": {"notes": ["By their coarse meshes of k-points, the list's energies can be several meV off.", "The magnetic order is undecided, since the lowest states are too close to rank with confidence. One of them has a net moment of 5.0 μB per formula unit, and the values are for another. Spins are parallel out to 7.90 Å, and opposed in all of the Pu–Pu pairs at 8.02 Å and in all at 8.73 Å. The spins form (100) layers 3.2 to 6.0 Å apart, two up and two down.", "This is the lowest state found from ten collinear starts. The list's distances and energies, per Pu, are from rougher runs with fewer k-points, on the structure relaxed from parallel spins. With the full k-points, and relaxed only where that promised a gain, this state lies 0.3 meV per Pu below parallel spins. Relaxing this order promised next to no gain, so its structure is the one to which the parallel start relaxed. The gap depends on the order: in r²SCAN+rVV10 and on the same k-points, another state, with a net moment of 5.0 μB per formula unit, has a gap that is 0.06 eV narrower. In the rougher runs, an opposed order at +0.2 meV per Pu has a gap in r²SCAN+rVV10 that is 0.43 eV wider than parallel spins'. The list leaves out further states, from +0.2 up.", "In r²SCAN+rVV10, a gap as narrow as this crystal's is often half the real one, or less."]}}